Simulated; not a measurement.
{"formula": "GaNbO4", "space_group": "P2/c", "property": "dielectric response", "method": {"name": "r²SCAN perturbation theory, at 0 K", "program": "dft", "known_error": "In our tests against measurements, in r²SCAN, electronic permittivities over 5, in transition metals' compounds, were typically 16% too high (12 crystals), and static ones from 20 to 40 were 16% off (20, mostly measured at room temperature)."}, "notes": ["The indices and the reflectance, at normal incidence, hold well below the gap and above the vibrations, and the polarisability is by Clausius and Mossotti's relation. A single permittivity is a mean over directions, and the single index and the reflectance follow from the mean electronic permittivity. The principal indices are listed lowest first, and the birefringence is their spread.", "Tensors have x along a and y in the plane of a and b, and a Born tensor is that of the atom at its site's listed position, with a row for each direction of the field. An element's sites are numbered in the structure's order.", "The listed frequencies are harmonic, at Γ and transverse, with each degenerate set given once. Stability away from Γ wasn't calculated.", "The remaining notes are on the crystal's structure and ground state.", "In a wide-gap oxide of Ti, V, Nb, Ta, Mo or W, the gap in r²SCAN is typically 0 to 15% below the measured edge of absorption, by our tests."], "caution": "Some of these results are doubtful; see the notes after them.", "values": {"static_permittivity": 24.9, "electronic_permittivity": 5.02, "ionic_permittivity": 19.9, "refractive_index": 2.24, "principal_refractive_indices": [2.186, 2.204, 2.332], "birefringence": 0.145, "reflectance_below_the_gap": 0.147, "electronic_polarisability_Å3_per_formula_unit": 8.7, "static_permittivity_tensor": [[23.0, 0, -2.1], [0, 21.0, 0], [-2.1, 0, 30.7]], "electronic_permittivity_tensor": [[4.89, 0, -0.12], [0, 4.78, 0], [-0.12, 0, 5.41]], "born_charges_e": [{"site": "Ga", "mean": 4.0, "tensor": [[4.61, 0, 0.07], [0, 3.72, 0], [0.01, 0, 3.68]]}, {"site": "Nb", "mean": 6.25, "tensor": [[5.37, 0, -0.38], [0, 5.96, 0], [-0.31, 0, 7.43]]}, {"site": "O1", "mean": -2.56, "tensor": [[-2.81, -1.17, 0.89], [-1.28, -2.59, 0.62], [0.98, 0.49, -2.28]]}, {"site": "O2", "mean": -2.57, "tensor": [[-2.18, -0.54, -0.73], [-0.51, -2.25, 0.53], [-0.83, 0.68, -3.28]]}], "infrared_active_frequencies_cm-1": [212, 216, 227, 238, 250, 283, 357, 358, 463, 482, 507, 530, 586, 607, 756], "permittivity_that_each_adds": [4.24, 2.48, 1.04, 0.41, 3.23, 3.85, 0.1, 0.51, 0.62, 1.28, 0.45, 0.37, 1.21, 0.02, 0.04], "other_optical_frequencies_cm-1": [138, 146, 180, 224, 227, 268, 318, 343, 367, 371, 407, 437, 475, 503, 622, 653, 717, 826], "highest_polar_longitudinal_frequency_cm-1": 834}, "structure": {"cell": {"a": 4.612, "b": 5.575, "c": 4.95, "beta": 90.89}, "sites": [["Ga", "2e", 0, 0.1657, 0.25], ["Nb", "2f", 0.5, 0.6849, 0.25], ["O", "4g", 0.2287, 0.1135, 0.9224], ["O", "4g", 0.2717, 0.3862, 0.4205]], "relaxed_in": "r²SCAN", "starting_structure": "a calculated one from the Alexandria database"}, "ground_state": {"method": "r²SCAN", "program": "dft", "energy_above_hull_meV_per_atom": 0, "magnetic_order": "none"}, "notes_on_the_results": {"notes": ["The k-mesh may be coarse for the vibrations. It wasn't refined further, since a small error in their forces would change the static permittivity by under 4%.", "Of the 19.9 that the ions add to the mean permittivity, 4.24 comes from the vibration at 212 cm⁻¹ (kinetic energy 57% O, 30% Nb and 13% Ga), 3.85 from that at 283 cm⁻¹ (77% O and 18% Nb) and 3.23 from that at 250 cm⁻¹ (51% Ga and 41% O). The polar vibrations' mean frequency, weighted by what each adds and taken over inverse squares, is 260 cm⁻¹.", "The lowest optical vibration's kinetic energy is 66% Nb and 29% Ga, and the highest one's 97% O.", "The structure's symmetry forbids piezoelectricity."]}, "run_times": {"this_property": ["r²SCAN DFPT Γ-point phonons, permittivity and Born charges with their ground state (12 atoms, 72 k-points, further k-points of its own for the field's response): 17 s on 16 vCPUs (AMD EPYC)."]}}